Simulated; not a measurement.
{"formula": "SrPt2Sb2", "space_group": "P4/nmm", "property": "phonon spectrum", "method": {"name": "harmonic phonons by finite displacements in r²SCAN", "program": "Our DFT code for the forces and phonopy 4.13 for the interpolation, with our own scripts for the force constants and sums", "known_error": "In our tests of r²SCAN, 11 of 136 crystals with a measured structure had an imaginary mode, and in 7 crystals whose lowest mode was at 20i to 73i cm⁻¹, VASP's lay within 9 cm⁻¹ of it."}, "notes": ["The force constants are from frozen waves at 8 distinct wavevectors, on a superlattice that is at least 13 Å across.", "The electrons are smeared by 0.15 eV, which weakens any anomaly that comes from the Fermi surface.", "The zone's boundary is listed only where a wave doubles the cell.", "In a metal an imaginary mode can depend on the functional: in our test on a compound without moments, one of about 70i cm⁻¹ in r²SCAN was a real 75 in PBEsol.", "The k-points can move a metal's low modes far: in our tests a denser mesh raised one by half in one metal, and made a large imaginary one real in another.", "The dispersion's lines are in the reciprocal axes of the conventional cell, and run from Γ up to the wave that doubles the primitive cell. A point with * is interpolated, which is least sure for the lowest branches, and can make a real mode imaginary.", "A negative frequency is an imaginary one.", "The values leave out spin–orbit coupling."], "caution": "Some of these results are doubtful; see the notes after them.", "structure": {"origin_choice": 2, "cell": {"a": 4.71, "c": 10.55}, "sites": [["Sr", "2c", 0.25, 0.25, 0.2402], ["Pt", "2a", 0.75, 0.25, 0], ["Pt", "2c", 0.25, 0.25, 0.6239], ["Sb", "2b", 0.75, 0.25, 0.5], ["Sb", "2c", 0.25, 0.25, 0.8743]], "relaxed_in": "r²SCAN", "starting_structure": "a calculated one from the Materials Cloud three-dimensional crystals database, as copied in the data set Massive Atomic Diversity"}, "values": {"has_imaginary_modes": true, "most_imaginary_frequency_cm-1": -48, "most_imaginary_at": "Z", "highest_frequency_cm-1": 187, "optical_frequencies_at_gamma_cm-1": [-48, -48, 40, 40, 59, 59, 71, 86, 86, 91, 93, 93, 97, 103, 104, 112, 145, 145, 150, 150, 154, 154, 159, 174, 174, 177, 178], "frequencies_at_zone_boundary_cm-1": {"Z": [-48, -48, 26, 26, 29, 29, 52, 59, 62, 62, 70, 89, 89, 91, 91, 94, 104, 110, 110, 145, 145, 149, 149, 155, 155, 161, 175, 175, 175, 179], "X": [-19, -19, 35, 35, 56, 56, 63, 63, 67, 67, 90, 90, 94, 94, 97, 97, 100, 100, 138, 138, 144, 144, 147, 147, 162, 162, 167, 167, 177, 177], "R": [-19, -19, 33, 33, 55, 55, 62, 62, 72, 72, 85, 85, 94, 94, 98, 98, 100, 100, 138, 138, 145, 145, 147, 147, 162, 162, 167, 167, 177, 177], "M": [11, 11, 46, 46, 58, 58, 64, 64, 85, 85, 87, 87, 90, 90, 90, 90, 102, 102, 117, 117, 137, 137, 140, 140, 152, 152, 169, 169, 187, 187], "A": [24, 24, 40, 40, 52, 52, 64, 64, 83, 83, 86, 86, 90, 90, 93, 93, 102, 102, 117, 117, 135, 135, 138, 138, 153, 153, 169, 169, 187, 187]}, "dispersion_cm-1": {"(ζ, 0, 0)": {"ζ = 0": [-48, -48, 0, 0, 0, 40, 40, 59, 59, 71, 86, 86, 91, 93, 93, 97, 103, 104, 112, 145, 145, 150, 150, 154, 154, 159, 174, 174, 177, 178], "ζ = 1/4*": [-42, -28, 22, 39, 43, 45, 53, 62, 69, 71, 85, 89, 90, 93, 93, 96, 100, 101, 122, 139, 145, 149, 152, 154, 156, 157, 170, 171, 178, 178], "ζ = 1/2": [-19, -19, 35, 35, 56, 56, 63, 63, 67, 67, 90, 90, 94, 94, 97, 97, 100, 100, 138, 138, 144, 144, 147, 147, 162, 162, 167, 167, 177, 177]}, "(ζ, ζ, 0)": {"ζ = 0": [-48, -48, 0, 0, 0, 40, 40, 59, 59, 71, 86, 86, 91, 93, 93, 97, 103, 104, 112, 145, 145, 150, 150, 154, 154, 159, 174, 174, 177, 178], "ζ = 1/4": [-32, 17, 33, 34, 46, 49, 64, 70, 70, 71, 87, 88, 89, 94, 95, 96, 100, 103, 118, 139, 140, 144, 148, 149, 155, 157, 170, 172, 178, 181], "ζ = 1/2": [11, 11, 46, 46, 58, 58, 64, 64, 85, 85, 87, 87, 90, 90, 90, 90, 102, 102, 117, 117, 137, 137, 140, 140, 152, 152, 169, 169, 187, 187]}, "(0, 0, ζ)": {"ζ = 0": [-48, -48, 0, 0, 0, 40, 40, 59, 59, 71, 86, 86, 91, 93, 93, 97, 103, 104, 112, 145, 145, 150, 150, 154, 154, 159, 174, 174, 177, 178], "ζ = 1/4*": [-48, -48, 15, 15, 29, 37, 37, 60, 60, 71, 78, 87, 87, 92, 92, 97, 103, 108, 111, 145, 145, 149, 149, 154, 154, 160, 174, 174, 176, 179], "ζ = 1/2": [-48, -48, 26, 26, 29, 29, 52, 59, 62, 62, 70, 89, 89, 91, 91, 94, 104, 110, 110, 145, 145, 149, 149, 155, 155, 161, 175, 175, 175, 179]}}, "density_of_states": {"bin_width_cm-1": 10, "percent_of_modes": [0, 2, 3, 3, 5, 4, 7, 5, 8, 14, 5, 1, 2, 6, 9, 8, 4, 8, 3], "percent_imaginary": 4.5}, "mean_frequency_cm-1": null, "zero_point_energy_meV_per_atom": null, "vibrational_entropy_J_per_K_mol_atoms": null, "isochoric_heat_capacity_J_per_K_mol_atoms": null}, "ground_state": {"method": "r²SCAN", "program": "our DFT code", "energy_above_hull_meV_per_atom": 2, "magnetic_order": "none"}, "notes_on_the_results": {"notes": ["The imaginary modes weren't calculated again with more k-points, although too few can make one where the bands are steep.", "There are imaginary modes at 6 of the 8 wavevectors that were calculated. The lowest calculated mode is 48i cm⁻¹ at Z. It has 73% of its kinetic energy on Pt and 26% on Sb, and moves the atoms mostly perpendicular to c. Pt moves furthest. So the crystal, as calculated, would distort at 0 K, unless zero-point motion prevents it. Heat can make such a structure stable, which harmonic phonons can't show.", "The sums over the modes don't count as values, since they need every mode to be real. With every imaginary mode, which is 4.5% of all, taken as a real one of the same size, the sums over the zone give a mean frequency of 103 cm⁻¹, a zero-point energy of 19.1 meV per atom, and at 298 K an entropy of 46.6 and a heat capacity of 24.3 J/(K·mol of atoms)."]}, "run_times": {"this_property": ["Our DFT code, r²SCAN single point (10 atoms, 512 k-points): 28 s on 4 vCPUs (AMD EPYC).", "Our DFT code, r²SCAN single point, 41 runs: from 32 s (10 atoms, 512 k-points) to 4.4 min (40 atoms, 128 k-points) on 16 vCPUs (AMD EPYC), summing to 76 min.", "phonopy, phonon spectrum and thermal properties from given force constants (10 atoms): 2 s on 4 vCPUs (AMD EPYC).", "phonopy, phonon density of states from given force constants (10 atoms): 2 s on 4 vCPUs (AMD EPYC).", "phonopy, phonon dispersion from given force constants (10 atoms): 2 s on 4 vCPUs (AMD EPYC).", "Together these used 20 vCPU-hours."]}}